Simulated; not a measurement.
{"material": "amorphous SiO₂/largely crystalline HfO₂ with an oxide layer of 75% Ta and 25% Ce", "family": "dipole layers between amorphous silica and largely crystalline hafnia", "design": {"dopant": "Ce", "codopant": "Ta", "share": 75}, "added_cations_1e14_per_cm2": {"Ce": 1.81, "Ta": 5.44}, "method": "Learned potentials made this structure. NEP89 quenched the two films, and PET-MAD relaxed them, and then, with every mass set to 25 u, melted the middle of the stack at 5000 K, held it at 3200 K for 4.5 ps, cooled it to 1400 K in 9 ps and then to 100 K, and relaxed it. r²SCAN at 500 eV (PAW, Γ point, dipole correction) then relaxed it for up to 12 steps, towards 0.12 eV/Å. Atoms tagged 0 stayed where the potentials put them, and those tagged 2 moved as one body. The undoped stacks' and crystalline oxides' values were calculated beforehand in the DFT code, with the same PAW files. A threshold shift is the vacuum step of a blank, which is the same stack with a layer of HfO₂, less this stack's.", "check_against_measurements": "This method missed its check: for six elements, differences between mean shifts were 0.32 V off, where 0.25 was allowed and predicting no change gives 0.44. That supports a large change's direction, and not its size. The other quantities are unchecked. No measured shift was compared for Ce.", "limits": "There is no silicon channel, gate metal or fixed charge, and the layer was put at the interface by hand. The potentials have no explicit long-range electrostatics. PET-MAD's energies favour large dipoles more than r²SCAN's do, so it probably exaggerates differences between layers. The slab's free faces can set its gap. The melt's height is fixed by an assumed volume for each oxide, which the added thickness mostly repeats.", "note": "This is one small glass. Its step scatters from glass to glass by 0.6 to 1.2 V, depending on the layer, so only the mean of many is a prediction. A state's shares are as the DFT code divides it among the atoms, and another division would give other shares.", "zero_of_the_shifts": "The blank only adds HfO₂ to HfO₂, which should shift nothing, yet its vacuum step lies 0.26 ± 0.05 V from that of the stack with no layer, for an unknown cause. So the zero of these shifts is unsure by about that much, and those from the blank were mostly more negative than the measured ones.", "threshold_shift_of_all_cells_V": {"mean": -0.377, "standard_error": 0.063, "cells": 125, "mean_from_the_stack_with_no_layer": -0.113}, "r2SCAN": {"vacuum_step_hafnia_less_silica_eV": -0.766, "slab_gap_eV": 1.286, "highest_filled_state_shares": {"O": 0.94, "Si": 0.0, "Hf": 0.06, "Ta": 0.0, "Ce": 0.0}, "lowest_empty_state_shares": {"O": 0.04, "Si": 0.0, "Hf": 0.0, "Ta": 0.0, "Ce": 0.96}, "threshold_shift_V": -1.619, "largest_force_left_eV_per_angstrom": 0.063, "dopants": {"Ce": {"effective_coordination_number": 5.37, "oxygen_bond_angstrom": 2.25, "share_of_its_oxygens_on_Si": 0.27, "share_of_its_oxygens_on_Hf": 0.73}, "Ta": {"effective_coordination_number": 4.8, "oxygen_bond_angstrom": 1.931, "share_of_its_oxygens_on_Si": 0.42, "share_of_its_oxygens_on_Hf": 0.54}}, "Si_O_Si_bridges": 41, "oxygens_on_one_Si": 14, "O_O_bonds": 0}, "structure_from_the_learned_potentials": {"cell_angstrom": [10.5, 10.5, 30.0], "elements": "O Si Si Si O O O Si O O O Si Si O Si O Si Si Si O Si O O Si O O O Si Si O O O O O Si O O Si O O Si O O O O Si O O Si O O O O Si O Si O O O Si Si O O Si O O O O O O O O Hf O O Hf O O O O Hf O O Hf Hf O Hf O O O Hf O Hf O O O O O Hf O Hf O O O Hf O O Hf O O Hf Hf O O Hf O O O O Hf Hf O O O O Hf O Hf O O Hf O O O Hf O O O Hf O Hf O O Hf O O O O Ta Ta O O Ta O O O Ce O O O O O O Ta O Ta Ta Ce O O O", "tags": "111000111110010001101110010110011100010110000011001010110000011100100001212122111212211222111112212121112212111121222211221111222212112222221121111111111111111111111111111", "positions_angstrom": [[0.801, 5.124, 12.409], [5.098, 2.969, 11.094], [6.28, 7.421, 9.329], [1.159, 3.825, 6.109], [6.919, 7.622, 6.124], [6.469, 1.469, 6.346], [10.347, 4.221, 10.078], [10.068, 4.304, 11.661], [9.077, 0.391, 12.793], [6.841, 10.028, 10.952], [4.3, 2.493, 12.427], [8.874, 3.632, 6.434], [10.361, 4.846, 8.609], [9.301, 3.568, 16.028], [3.841, 4.795, 5.912], [1.033, 4.197, 7.695], [7.846, 0.888, 7.023], [7.138, 0.913, 10.096], [3.716, 9.282, 10.192], [4.77, 3.497, 5.513], [7.092, 5.355, 11.657], [0.187, 0.594, 10.737], [0.047, 1.517, 14.705], [8.081, 8.376, 7.008], [1.217, 0.791, 8.345], [8.672, 5.07, 11.928], [1.856, 8.238, 7.526], [5.197, 6.932, 13.381], [0.891, 10.217, 9.581], [8.982, 2.022, 6.727], [10.392, 9.069, 8.978], [6.253, 8.504, 17.129], [4.93, 8.133, 10.03], [6.339, 3.961, 11.401], [2.26, 1.358, 7.243], [3.602, 4.779, 7.512], [3.718, 9.927, 8.736], [9.605, 1.386, 11.628], [2.317, 4.683, 5.32], [8.293, 1.792, 10.795], [10.103, 2.181, 16.124], [7.567, 8.204, 8.568], [1.594, 2.268, 6.094], [10.159, 4.002, 5.482], [4.715, 6.122, 5.591], [6.066, 3.047, 6.396], [1.393, 6.875, 14.739], [5.744, 1.731, 10.242], [0.318, 7.854, 8.002], [0.245, 6.421, 8.775], [0.675, 8.532, 16.819], [8.157, 9.908, 6.467], [7.712, 4.327, 18.867], [4.162, 3.597, 8.454], [10.163, 2.792, 12.213], [5.686, 9.845, 12.115], [7.372, 3.883, 5.872], [3.384, 2.216, 8.055], [7.768, 0.681, 8.609], [3.17, 9.232, 7.36], [5.41, 7.195, 6.601], [4.106, 3.778, 10.058], [6.917, 6.424, 10.44], [0.18, 7.727, 15.538], [5.585, 6.609, 8.116], [2.811, 0.039, 6.466], [2.066, 9.298, 10.346], [9.612, 7.793, 6.881], [8.996, 4.578, 7.757], [4.389, 8.449, 6.669], [5.712, 3.369, 7.968], [4.216, 10.126, 11.459], [4.422, 0.142, 24.251], [4.574, 5.479, 20.83], [5.894, 0.143, 22.866], [3.486, 0.245, 20.54], [3.13, 8.899, 24.624], [8.414, 7.141, 22.672], [6.82, 2.281, 17.155], [7.259, 8.972, 21.044], [7.064, 0.358, 16.938], [8.418, 3.642, 22.673], [10.234, 0.269, 18.999], [4.422, 3.642, 24.254], [7.006, 5.395, 23.158], [3.077, 0.811, 15.026], [0.803, 5.356, 19.474], [5.889, 7.143, 22.864], [0.323, 1.892, 24.674], [0.323, 8.893, 24.677], [5.419, 3.599, 16.98], [3.664, 5.244, 16.84], [8.635, 3.578, 20.58], [2.457, 0.337, 18.636], [9.761, 8.83, 20.608], [3.169, 0.143, 22.666], [5.57, 8.891, 24.679], [9.895, 1.908, 20.803], [9.674, 3.642, 24.254], [2.168, 4.129, 14.853], [1.756, 5.396, 23.152], [10.129, 3.649, 19.059], [2.246, 3.727, 18.98], [4.55, 1.845, 20.723], [1.759, 1.894, 23.151], [0.638, 7.145, 22.861], [7.607, 10.273, 18.821], [7.009, 1.892, 23.159], [2.033, 1.865, 20.914], [4.996, 3.837, 18.961], [6.163, 8.891, 19.32], [8.731, 7.085, 20.608], [5.894, 3.643, 22.867], [7.269, 5.362, 21.088], [1.758, 8.895, 23.15], [0.643, 0.144, 22.861], [0.321, 5.394, 24.677], [5.568, 5.394, 24.68], [7.313, 7.174, 19.176], [3.642, 3.606, 20.558], [9.672, 7.143, 24.254], [8.42, 0.136, 22.674], [4.757, 7.148, 18.842], [6.41, 5.953, 12.996], [4.574, 8.99, 20.588], [8.685, 0.226, 20.541], [3.167, 3.645, 22.67], [9.677, 0.14, 24.253], [8.38, 5.395, 24.628], [8.383, 1.895, 24.629], [0.783, 1.949, 19.292], [3.127, 5.398, 24.623], [2.07, 8.944, 20.94], [7.428, 1.891, 20.983], [7.008, 8.893, 23.157], [3.162, 7.152, 22.668], [0.642, 3.645, 22.862], [3.13, 1.895, 24.623], [4.419, 7.144, 24.252], [5.571, 1.892, 24.68], [3.383, 7.194, 20.574], [0.914, 2.316, 17.087], [8.38, 8.892, 24.63], [6.08, 5.495, 19.428], [2.059, 7.008, 19.091], [5.038, 7.073, 14.967], [0.853, 5.122, 17.275], [9.439, 6.741, 15.771], [4.577, 1.577, 14.186], [9.36, 10.469, 14.592], [5.048, 0.034, 18.318], [5.845, 0.459, 13.264], [3.687, 0.242, 16.965], [10.33, 8.882, 14.43], [2.081, 5.37, 21.056], [3.718, 6.24, 12.974], [0.752, 8.827, 18.949], [9.838, 5.366, 20.93], [5.178, 3.127, 14.962], [3.623, 2.442, 17.067], [5.58, 8.357, 12.741], [9.908, 6.784, 18.838], [3.625, 8.821, 16.753], [2.299, 3.976, 16.926], [6.189, 5.587, 17.124], [4.927, 7.28, 16.837], [2.089, 5.545, 13.701], [8.87, 5.275, 17.223], [5.304, 0.539, 15.857], [9.11, 0.906, 16.505], [7.698, 9.946, 15.17]]}, "structure_after_r2SCAN": {"cell_angstrom": [10.5, 10.5, 30.0], "elements": "O Si Si Si O O O Si O O O Si Si O Si O Si Si Si O Si O O Si O O O Si Si O O O O O Si O O Si O O Si O O O O Si O O Si O O O O Si O Si O O O Si Si O O Si O O O O O O O O Hf O O Hf O O O O Hf O O Hf Hf O Hf O O O Hf O Hf O O O O O Hf O Hf O O O Hf O O Hf O O Hf Hf O O Hf O O O O Hf Hf O O O O Hf O Hf O O Hf O O O Hf O O O Hf O Hf O O Hf O O O O Ta Ta O O Ta O O O Ce O O O O O O Ta O Ta Ta Ce O O O", "tags": "111000111110010001101110010110011100010110000011001010110000011100100001212122111212211222111112212121112212111121222211221111222212112222221121111111111111111111111111111", "positions_angstrom": [[0.996, 5.214, 12.41], [5.235, 3.084, 11.089], [6.289, 7.432, 9.326], [1.159, 3.825, 6.109], [6.919, 7.622, 6.124], [6.469, 1.469, 6.346], [10.441, 4.25, 10.079], [10.246, 4.417, 11.671], [9.315, 0.6, 12.889], [6.936, 10.082, 10.915], [4.522, 2.672, 12.485], [8.874, 3.632, 6.434], [10.361, 4.846, 8.609], [10.034, 3.942, 15.967], [3.841, 4.795, 5.912], [1.033, 4.197, 7.695], [7.846, 0.888, 7.023], [7.228, 0.976, 10.104], [3.757, 9.306, 10.205], [4.77, 3.497, 5.513], [7.255, 5.448, 11.651], [0.263, 0.633, 10.732], [0.623, 1.805, 14.661], [8.081, 8.376, 7.008], [1.217, 0.791, 8.345], [8.84, 5.182, 11.908], [1.856, 8.238, 7.526], [5.466, 7.062, 13.418], [0.914, 10.212, 9.584], [8.982, 2.022, 6.727], [10.392, 9.069, 8.978], [6.922, 8.794, 17.125], [4.944, 8.14, 10.029], [6.485, 4.077, 11.34], [2.26, 1.358, 7.243], [3.602, 4.779, 7.512], [3.718, 9.927, 8.736], [9.736, 1.494, 11.621], [2.317, 4.683, 5.32], [8.407, 1.834, 10.788], [10.755, 2.509, 16.09], [7.567, 8.204, 8.568], [1.594, 2.268, 6.094], [10.159, 4.002, 5.482], [4.715, 6.122, 5.591], [6.066, 3.047, 6.396], [1.763, 7.078, 14.678], [5.851, 1.814, 10.271], [0.318, 7.854, 8.002], [0.245, 6.421, 8.775], [1.334, 8.818, 16.787], [8.157, 9.908, 6.467], [8.442, 4.656, 18.884], [4.162, 3.597, 8.454], [10.306, 2.897, 12.19], [5.798, 9.945, 12.087], [7.372, 3.883, 5.872], [3.384, 2.216, 8.055], [7.768, 0.681, 8.609], [3.17, 9.232, 7.36], [5.41, 7.195, 6.601], [4.169, 3.807, 10.059], [6.993, 6.494, 10.437], [0.704, 8.055, 15.543], [5.585, 6.609, 8.116], [2.811, 0.039, 6.466], [2.101, 9.303, 10.363], [9.612, 7.793, 6.881], [8.996, 4.578, 7.757], [4.389, 8.449, 6.669], [5.712, 3.369, 7.968], [4.307, 10.174, 11.44], [5.227, 0.5, 24.266], [5.338, 5.814, 20.858], [6.699, 0.501, 22.881], [4.254, 0.597, 20.577], [3.934, 9.257, 24.638], [9.22, 7.499, 22.687], [7.478, 2.728, 17.061], [8.032, 9.31, 21.035], [7.654, 0.794, 16.99], [9.223, 4.0, 22.688], [10.961, 0.611, 19.006], [5.227, 4.0, 24.269], [7.811, 5.753, 23.173], [3.567, 1.073, 15.178], [1.529, 5.7, 19.506], [6.694, 7.501, 22.879], [1.128, 2.25, 24.689], [1.128, 9.251, 24.692], [6.012, 3.974, 16.906], [4.305, 5.512, 16.801], [9.387, 3.919, 20.607], [3.175, 0.68, 18.681], [10.523, 9.17, 20.608], [3.974, 0.501, 22.68], [6.375, 9.249, 24.694], [10.664, 2.244, 20.834], [10.479, 4.0, 24.269], [2.613, 4.366, 14.878], [2.561, 5.755, 23.167], [10.852, 3.989, 19.096], [2.938, 4.061, 18.983], [5.318, 2.2, 20.718], [2.564, 2.252, 23.166], [1.443, 7.503, 22.876], [8.317, 10.645, 18.827], [7.814, 2.25, 23.174], [2.805, 2.227, 20.925], [5.688, 4.191, 18.926], [6.922, 9.223, 19.314], [9.466, 7.428, 20.615], [6.699, 4.001, 22.882], [8.031, 5.71, 21.089], [2.563, 9.253, 23.164], [1.448, 0.502, 22.875], [1.126, 5.752, 24.692], [6.372, 5.752, 24.695], [8.032, 7.497, 19.176], [4.381, 3.946, 20.557], [10.477, 7.501, 24.269], [9.225, 0.494, 22.688], [5.456, 7.452, 18.859], [6.649, 6.053, 13.019], [5.34, 9.339, 20.572], [9.443, 0.565, 20.541], [3.972, 4.003, 22.685], [10.482, 0.498, 24.268], [9.186, 5.753, 24.642], [9.188, 2.253, 24.644], [1.51, 2.29, 19.319], [3.932, 5.756, 24.638], [2.844, 9.294, 20.945], [8.198, 2.245, 20.99], [7.813, 9.251, 23.172], [3.968, 7.51, 22.683], [1.447, 4.003, 22.876], [3.936, 2.253, 24.637], [5.224, 7.502, 24.267], [6.376, 2.25, 24.695], [4.129, 7.536, 20.588], [1.553, 2.621, 17.08], [9.186, 9.25, 24.645], [6.8, 5.816, 19.44], [2.783, 7.35, 19.114], [5.445, 7.308, 14.994], [1.514, 5.47, 17.309], [9.924, 7.137, 15.856], [5.007, 1.831, 14.232], [9.882, 10.79, 14.643], [5.8, 0.397, 18.287], [6.04, 0.567, 13.209], [4.327, 0.546, 17.012], [10.849, 9.205, 14.438], [2.853, 5.714, 21.059], [3.997, 6.373, 13.004], [1.487, 9.156, 18.948], [10.6, 5.722, 20.964], [5.716, 3.4, 14.895], [4.262, 2.783, 17.078], [5.767, 8.46, 12.698], [10.63, 7.123, 18.87], [4.281, 9.141, 16.863], [2.92, 4.28, 16.933], [6.85, 5.924, 17.116], [5.592, 7.59, 16.868], [2.354, 5.691, 13.66], [9.555, 5.586, 17.263], [5.893, 0.9, 15.846], [9.722, 1.291, 16.522], [8.249, 10.285, 15.304]]}, "run_times": ["melt and quench of 2 cells with the learned potential PET-MAD, 64 runs (171 atoms): 2,213 to 5,624 s each on 4 vCPUs (AMD EPYC, Intel Xeon).", "r²SCAN relaxation, 128 runs (171 atoms): 453 to 12,162 s each on 16 vCPUs (AMD EPYC, Intel Xeon).", "HSE06 single point, 4 runs (171 atoms): 829 to 1,451 s each on 16 vCPUs (Intel Xeon)."]}